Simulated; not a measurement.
{"formula": "Mo3Mn8Ru", "space_group": "P3m1", "property": "orbital make-up of the electronic states", "method": {"name": "r²SCAN, with Löwdin's projections of the states", "program": "our DFT code", "known_error": "In our tests on 61 crystals, our DFT code and VASP agreed within 0.05 eV on a centre and 1 point on a share nine times in ten, but another choice of orbitals often changes a share by 10 to 60% of itself, and typically moves a centre by 0.1 eV, or by 0.3 for an early metal's d and 0.7 for a metal's p."}, "notes": ["Our DFT code projects the states on free atoms' orbitals, made orthogonal by Löwdin's method, and our own script averages over energy, so counts and shares are approximate.", "A shell's centre is the mean energy of the middle 80% of its filled states, over all its element's atoms, and its marks are the means around their 10% and 90% points. Its count includes its share of the bonds, so a formally empty shell has one too.", "Energies are from the Fermi level, and states are counted down to −12 eV, or −17 for Mo 4d. A shell may have gaps between its marks, so its centre is a mean and needn't be a level. Weight in a distant band can pull a mark far out, and the centre too.", "Densities of states are of both spins, and are converged to about 5%, except beside narrow peaks and in dips. Those at the Fermi level are averaged over about 0.1 eV, so beside a steep edge they take in its tail.", "The rest of the states lies in shells that aren't named, such as most elements' outer s, or in no orbital, as between the atoms. Most metals' empty p shells aren't projected on, so their neighbours' counts and shares take in part of that weight.", "The remaining notes are on the crystal's structure and ground state.", "A non-collinear magnetic order, of which none was calculated, may be lower.", "r²SCAN can give a metal moments that are too large, or that the real one lacks, and can choose the wrong order."], "caution": "The crystal's structure or ground state is in some doubt; see the notes after the results.", "structure": {"cell": {"a": 4.842, "c": 7.804}, "sites": [["Mo", "1a", 0, 0, 0], ["Mo", "1a", 0, 0, 0.3532], ["Mo", "1b", "1/3", "2/3", 0.4971], ["Mn", "1c", "2/3", "1/3", 0.4266], ["Mn", "1c", "2/3", "1/3", 0.926], ["Mn", "3d", 0.4934, 0.5066, 0.1755], ["Mn", "3d", 0.8402, 0.1598, 0.678], ["Ru", "1b", "1/3", "2/3", 0.8561]], "relaxed_in": "r²SCAN", "starting_structure": "a calculated one from the Alexandria database"}, "values": {"filled_shells": {"Mo 4d": {"electrons_per_atom": 5.4, "centre_eV": -2.34, "lower_mark_eV": -4.6, "upper_mark_eV": -0.5}, "Mn 3d": {"electrons_per_atom": 5.7, "centre_eV": -2.8, "lower_mark_eV": -4.5, "upper_mark_eV": -0.8}, "Ru 4d": {"electrons_per_atom": 7.4, "centre_eV": -2.59, "lower_mark_eV": -4.6, "upper_mark_eV": -0.8}}, "states_at_the_fermi_level_per_eV_per_atom": 0.87, "mean_states_per_eV_per_atom_in_ranges_from_the_fermi_level": {"−1.5 to 0 eV": 1.05, "−0.3 to 0 eV": 0.84, "0 to 0.3 eV": 0.84, "0 to 1.5 eV": 0.97}, "shares_at_the_fermi_level_percent": {"Mn 3d": 54, "Mo 4d": 30, "Ru 4d": 8, "the rest": 7}, "states_at_the_fermi_level_per_eV_per_atom_of_its_element": {"Mo 4d": 1.05, "Mn 3d": 0.71, "Ru 4d": 0.84}}, "ground_state": {"method": "r²SCAN", "program": "our DFT code", "energy_above_hull_meV_per_atom": 143, "magnetic_order": "antiferromagnetic"}, "notes_on_the_results": {"notes": ["Within 1.5 eV of the Fermi level the density of states, per eV and atom and averaged over about 0.1 eV, is highest (1.43) at the lower end of that range. Within 1.5 eV of the Fermi level it is lowest (0.82) at +0.60 eV.", "The remaining notes are on the crystal's structure and ground state.", "In its magnetic order, a distortion strains the crystal by up to 0.3% and shifts atoms by up to 0.06 Å, which is averaged out in the structure that is given."]}, "run_times": {"this_property": ["Our DFT code, r²SCAN single point with density of states (24 atoms, 200 k-points, 1,008-point k-mesh for the density of states, spin-polarised): 7.2 min on 16 vCPUs (AMD EPYC)."]}}